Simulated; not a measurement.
{"formula": "RbMn2Cl5", "space_group": "Cmcm", "property": "magnetic ordering temperature, exchange couplings and magnons", "method": {"name": "r²SCAN+U+rVV10 (U = 1.7 eV on Mn) fit to collinear orders' energies, with a classical Monte Carlo", "program": "The DFT code and UppASD 6.0.2", "known_error": "On oxides and fluorides with a U it was mostly too low, and came within a quarter of the measured ordering temperature for 7 of 9 in our first test but only 1 of 11 in a second, where it gave 0.1 to 2 times the measured one, and it was far too high for a ferromagnetic iodide."}, "notes": ["These values belong to the calculated collinear order, which may well not be the real one, and another order would have others.", "The couplings are from the energies of collinear orders, with the relaxed crystal held. 17 runs were made, in cells of up to 32 atoms. The k-meshes have 12 to 24 points.", "The Curie–Weiss temperature is much rougher than an ordering temperature, and can have the wrong sign where couplings compete.", "A coupling's neighbours are the number of such pairs that an atom of its first site has, on average.", "With the same couplings, quantum spins S would have mean-field and Curie–Weiss temperatures (S + 1)/S times as large as these classical ones.", "With a U the couplings and magnons may still be too strong. Classical spins order too low, which can hide that in the temperature.", "The remaining notes are on the crystal's structure and ground state.", "In our tests on five chlorides and bromides, the gap in r²SCAN with a U was up to 1.5 eV too narrow.", "r²SCAN+U+rVV10 can choose the wrong magnetic order, or give one to a crystal that really has none."], "caution": "Some of these results are doubtful; see the notes after them.", "values": {"neel_temperature_K": 29, "mean_field_temperature_K": 66, "curie_weiss_temperature_K": -38, "model_keeps_the_order": null, "magnon_bandwidth_meV": null, "mean_spins_with_what_they_induce_μB": {"Mn": 5.0}, "chief_couplings": [{"pair": "Mn–Mn", "distance_Å": 3.73, "neighbours": 1, "spins": "parallel", "J_meV": 2.84}, {"pair": "Mn–Mn", "distance_Å": 3.87, "neighbours": 2, "spins": "half opposed", "J_meV": 0.88}, {"pair": "Mn–Mn", "distance_Å": 4.92, "neighbours": 1, "spins": "opposed", "J_meV": -3.59}, {"pair": "Mn–Mn", "distance_Å": 5.29, "neighbours": 2, "spins": "opposed", "J_meV": -5.12}, {"pair": "Mn–Mn", "distance_Å": 6.47, "neighbours": 2, "spins": "opposed", "J_meV": -0.12}, {"pair": "Mn–Mn", "distance_Å": 7.22, "neighbours": 2, "spins": "parallel", "J_meV": -0.08}, {"pair": "Mn–Mn", "distance_Å": 7.26, "neighbours": 2, "spins": "opposed", "J_meV": -0.12}, {"pair": "Mn–Mn", "distance_Å": 7.33, "neighbours": 4, "spins": "half opposed", "J_meV": -0.02}]}, "structure": {"cell": {"a": 5.289, "b": 11.675, "c": 12.788}, "sites": [["Rb", "4c", 0, 0.0045, 0.25], ["Mn", "8f", 0, 0.3532, 0.0578], ["Cl", "4c", 0, 0.2887, 0.25], ["Cl", "8f", 0, 0.1614, 0.5349], ["Cl", "8f", 0, 0.4459, 0.6183]], "relaxed_in": "r²SCAN+U+rVV10 (U = 1.7 eV on Mn)", "starting_structure": "a calculated one from the Alexandria database"}, "ground_state": {"method": "r²SCAN+U+rVV10", "program": "dft", "energy_above_hull_meV_per_atom": 37, "magnetic_order": "antiferromagnetic"}, "notes_on_the_results": {"notes": ["They are fitted to E = −Σ J e·e over pairs of unit vectors, so a positive J favours parallel spins. There are 9 couplings, out to 7.3 Å, which take in those of longer bonds. Of the couplings, 1 is too small to tell from none, and taken as none. The fit misses the energies by 0.03 meV per spin, where those energies span 18 meV per spin.", "All of one atom's couplings add up to: Mn +17.0 meV. In such a sum each counts as positive where it favours this order. In the model, parallel spins lie 13 meV per spin above this order, with the structure held.", "Cooled in UppASD, the model ends in a spiral or canted state, 0.02 meV per spin below this order. That gain is 0.2% of the cooled state's energy. In that state the Mn–Mn pairs at 3.87 Å that are opposed in this order have a mean cosine of −0.08, and the Mn–Mn pairs at 3.87 Å that are parallel in this order have a mean cosine of +0.17. The gain is under twice what the fit misses its own energies by, so it doesn't show which state is really lower.", "In a classical Monte Carlo (UppASD) the cooled state orders at 29 K, against 66 K in mean field. That state isn't the collinear order that was calculated, but is nearly level with it and has no net moment either, so its temperatures are taken for the crystal's. In one direction its order has next to no stiffness, since its layers or chains are hardly coupled or since couplings cancel, and a lone layer or chain of such spins never quite orders. So the Monte Carlo's figure is only an estimate: the temperature at which the order spreads across the finite sample that was simulated, or across one of its layers. Whether and where the real crystal orders would depend on its anisotropy and on quantum fluctuations, which are left out."]}, "run_times": {"this_property": ["r²SCAN+U+rVV10 single point, 13 runs (32 atoms, spin-polarised): from 7 s to 20 s (both of those: 12 k-points) on 16 vCPUs, summing to 3.4 min.", "r²SCAN+U+rVV10 single point, 4 runs (16 atoms, 24 k-points, spin-polarised): 20 to 25 s each on 4 vCPUs (Intel Xeon), summing to 88 s.", "UppASD, classical Heisenberg Monte Carlo temperature scan with the model's ground state and spin waves (8 spins and 64 couplings per cell, supercells of some thousands of spins): 3.8 min on 16 vCPUs (AMD EPYC).", "Together these used 2.0 vCPU-hours."]}}